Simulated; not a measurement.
{"subject": "InP with Sc on 1.56% of the In sites (3.1×10²⁰ cm⁻³)", "series": ["Dopants on 1.56% of the In sites of InP (3.1×10²⁰ cm⁻³)", "Sc on In in InP"], "host": {"name": "InP", "space_group": "F-43m", "conventional_vectors_ang": {"a": [5.886, 0.0, 0.0], "b": [0.0, 5.886, 0.0], "c": [0.0, 0.0, 5.886]}, "about": "Its lattice was relaxed beforehand in our DFT code, with r²SCAN+rVV10.", "conduction_edge_at": "Γ", "valence_edge_at": "Γ"}, "cell": {"about": "One neutral dopant in a periodic cell with the undoped lattice, so the dopants form an ordered array, all of them substitutional, with no pairs, clusters or compensating defects. It doesn't show whether so much can be dissolved, or how much of it would be active in a real sample. In particular, one neutral dopant can't form a negative DX centre by taking another's electron.", "formula": "In63P64Sc", "nearest_dopants_apart_ang": 16.6, "vectors_ang": [[0.0, 11.771, 11.771], [11.771, 0.0, 11.771], [11.771, 11.771, 0.0]]}, "structure": {"method": "r²SCAN in VASP 6.6.1 (our patched build), on a k-mesh of 3×3×3, through Γ, with our own optimiser. PBEsol first relaxed 6 starts with no symmetry in a cell of 64 atoms: the dopant on its site, with its neighbours moved out or in, with a bond broken in either of two ways, and shaken. r²SCAN then relaxed the lowest few there, each with the symmetry that it nearly had, and the best once more with no symmetry and a bond stretched. The lowest, and up to three others that might be lower at this concentration, were then relaxed in this cell. A form with less symmetry is taken only if it's lower by about 0.03 eV. In r²SCAN, a dopant whose valence differs from the replaced atom's began with a moment, and unless one is given lost it, or was lower without it. A hybrid's own relaxation, which wasn't run, might trap a carrier that this leaves free.", "site": "In site, beside 4 P", "point_group": "-43m", "keeps_the_site's_symmetry": true, "dopant's_move_ang": 0.0, "bonds_ang": ["P 2.550", "P 2.550", "P 2.550", "P 2.550"], "the_replaced_atom's_bonds_ang": ["P 2.549", "P 2.549", "P 2.549", "P 2.549"], "atoms_near_the_dopant_ang": ["Sc 0.000 0.000 0.000", "P 1.473 -1.472 -1.472", "P -1.472 1.473 -1.472", "P -1.472 -1.472 1.472", "P 1.473 1.473 1.472", "In 2.948 2.948 0.005", "In -2.947 -2.947 0.005", "In 2.947 0.005 2.947", "In -0.005 -2.947 2.948", "In -2.947 0.005 -2.947", "In -0.005 2.948 -2.947", "In 0.005 2.947 2.948", "In -2.947 -0.005 2.948", "In -2.947 2.947 -0.005", "In 0.005 -2.947 -2.947", "In 2.948 -0.005 -2.947", "In 2.947 -2.947 -0.005"]}, "lattice_strain": {"method": "r²SCAN in VASP 6.6.1 (our patched build): the doped cell's stress, less the undoped cell's and corrected for the plane waves' cutoff and the forces left on its atoms, over the host's stiffness. This is the strain that would free the cell, to first order, averaged over the dopant's orientations. It includes the free carriers' own effect. The bands below are at the undoped lattice, and the gap's further change is the undoped host's under this strain, in r²SCAN.", "known_error": "Against measured lattices, for 17 dopants in Si, Ge, diamond, GaAs, GaSb and two oxides, the median error in the strain over the dopants' density was 0.25 Å³, or 9%, with every sign right, which passed our check. In those oxides, Nb's in SrTiO₃ was 1% too large, and Sn's in In₂O₃ 37% too small. It has no layered host.", "mean_linear_strain_percent": 0.013, "linear_strain_over_the_dopants'_density_ang3": 0.42, "gap's_further_change_eV": -0.002}, "bands": {"method": "Each method is a self-consistent run in VASP 6.6.1 (our patched build) on the structure above, with a Gaussian smearing of 0.08 eV and no spin–orbit coupling. Our own script unfolds its orbitals by projecting them on the host's Bloch states. A doped cell's band edge is where most of the weight of the host's edge state has gone, so the dopant's own states may lie in the gap beyond it. Where the dopant splits degenerate states, an edge or valley is the mean of those that fold onto one k-point of the cell. Changes are from the same cell with no dopant, and an edge's own shift is against the mean potential at the cores of the host's atoms beyond the dopant's neighbours. A share on an atom is that of the weight within all the atoms' spheres. Carriers count as free where over half of their orbital (or 35%, if that gives a whole number of them) lies on the host's few states nearest the edge, or nearly all on its nearest dozen, and the edge itself holds some. Two filled orbitals that share one such state evenly count as one. The plane waves reach 330 eV, with the PAW files In_d_GW, P_GW and Sc_sv. The array folds host states near the conduction edge onto each other, and the dopant's self-consistent potential mixes them. The scattering potential is the root-mean-square matrix element between those that first become nearly level, about 0.88 eV from the edge and 0.93 Å⁻¹ apart, times the cell's volume. Where a second band is nearly level at the same wavevector, the mean includes the element with it too, which may be zero by symmetry. In the Born approximation the rate of scattering between them goes as its square. It isn't a mobility, and says nothing of scattering between other states. It's left out where the dopant mixes them strongly with further levels. Levels are from the doped cell's valence edge, and their ranges are over the k-points that were run. The dopant's own are the states with over a quarter of their weight on it, within the energies that were looked at.", "known_error": "For 11 isovalent dopants in tetrahedral hosts and In₂O₃, HSE06's change of gap, with the lattice free, always had the measured sign, and a median error of 0.02 eV, or 18% (15 to 34% in the meta-GGAs). It missed our check on the differences between one host's dopants. In our tests on F in ZnO and Al in Si, a cutoff of 620 eV with finer grids moved the meta-GGAs' change of gap, Fermi level and mass by at most 1%. For Al in 54 atoms of Si, a finer k-mesh moved HSE06's by 3%, 1% and under 1%. The array's shape matters. For 147 dopants in two shapes of cell, scaled to one concentration, r²SCAN's change of gap differed by a median of 0.012 eV (28% of it), and for one in ten by over 0.04 eV, or more than its own size. ", "r²SCAN, a meta-GGA": {"k_mesh": "3×3×3, through Γ", "spin": "It was run without spin.", "outcome": "It gives no free carriers.", "gap_change_eV": 0.063, "conduction_edge": {"shift_eV": 0.032, "weight_kept_percent": 98, "on_the_dopant_percent": 0.1}, "valence_edge": {"shift_eV": -0.031, "weight_kept_percent": 97, "on_the_dopant_percent": 1.1}, "gap_between_the_cell's_filled_and_empty_bands_at_the_k_points_run_eV": 1.14, "conduction_band_at_the_level_that_one_electron_for_each_dopant_would_reach": {"slope_over_the_undoped_band's": 0.88, "at_each_pair_of_k_points": [0.9, 0.9, 0.88, 0.87], "with_only_the_seven_nearest_put_down_to_the_array": 0.88, "with_the_array's_own_slowing": 0.86, "weight_kept_percent": 89, "on_the_dopant_percent": 5.4, "mostly_in_its_shell": "d", "on_the_replaced_atom_when_undoped_percent": 0.9}, "scattering_potential_for_electrons_eV_ang3": 110.0, "dopant's_own_levels": [{"shell": "d", "lies": "in the conduction band", "mean_eV": 2.13, "range_eV": [1.96, 2.61], "filled_percent": 0, "on_the_dopant_percent": 51}], "energies_looked_at_eV": [-1.0, 3.4]}, "TASK, a meta-GGA made for band gaps": {"k_mesh": "3×3×3, through Γ", "spin": "It was run without spin.", "outcome": "It gives no free carriers.", "gap_change_eV": 0.061, "conduction_edge": {"shift_eV": 0.03, "weight_kept_percent": 98, "on_the_dopant_percent": 0.1}, "valence_edge": {"shift_eV": -0.031, "weight_kept_percent": 97, "on_the_dopant_percent": 0.9}, "gap_between_the_cell's_filled_and_empty_bands_at_the_k_points_run_eV": 1.875, "scattering_potential_for_electrons_eV_ang3": 110.0, "dopant's_own_levels": [{"shell": "d", "lies": "in the conduction band", "mean_eV": 2.52, "range_eV": [2.41, 2.67], "filled_percent": 0, "on_the_dopant_percent": 61}, {"shell": "d", "lies": "in the conduction band", "mean_eV": 2.98, "range_eV": [2.95, 3.16], "filled_percent": 0, "on_the_dopant_percent": 52}], "energies_looked_at_eV": [-1.1, 3.9]}, "LAK, a meta-GGA made for gaps and bonding": {"k_mesh": "3×3×3, through Γ", "spin": "It was run without spin.", "outcome": "It gives no free carriers.", "gap_change_eV": 0.058, "conduction_edge": {"shift_eV": 0.029, "weight_kept_percent": 98, "on_the_dopant_percent": 0.1}, "valence_edge": {"shift_eV": -0.029, "weight_kept_percent": 97, "on_the_dopant_percent": 1.0}, "gap_between_the_cell's_filled_and_empty_bands_at_the_k_points_run_eV": 1.657, "dopant's_own_levels": [{"shell": "d", "lies": "in the conduction band", "mean_eV": 2.45, "range_eV": [2.25, 2.9], "filled_percent": 0, "on_the_dopant_percent": 54}], "energies_looked_at_eV": [-1.2, 3.8]}, "no_result": {"HSE06": "It wasn't run in this cell."}, "agreement": "The methods agree on the number of free carriers. At the undoped lattice the gap widens in r²SCAN, TASK and LAK."}, "run_times": ["PBEsol relaxation of a doped cell in VASP, 6 runs (64 atoms): 308 to 593 s each on 8 vCPUs (AMD EPYC).", "r²SCAN relaxation of a doped cell in VASP (64 atoms): 726 s on 16 vCPUs (Intel Xeon).", "r²SCAN relaxation of a doped cell in VASP, 2 runs (64 to 128 atoms): 1,627 to 2,068 s each on 32 vCPUs (AMD EPYC).", "r²SCAN bands of the doped cell in VASP (128 atoms): 2,943 s on 32 vCPUs (AMD EPYC).", "r²SCAN bands of the undoped cell in VASP (128 atoms): 4,084 s on 32 vCPUs (AMD EPYC).", "TASK bands of the doped cell in VASP (128 atoms): 5,290 s on 32 vCPUs (AMD EPYC).", "TASK bands of the undoped cell in VASP (128 atoms): 3,160 s on 32 vCPUs (AMD EPYC).", "LAK bands of the doped cell in VASP (128 atoms): 2,981 s on 32 vCPUs (Intel Xeon).", "LAK bands of the undoped cell in VASP (128 atoms): 3,393 s on 32 vCPUs (AMD EPYC).", "r²SCAN stress of the doped cell in VASP (128 atoms): 2,573 s on 32 vCPUs (Intel Xeon).", "r²SCAN stress of the undoped cell in VASP (128 atoms): 2,832 s on 32 vCPUs (AMD EPYC)."]}